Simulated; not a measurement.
{"formula": "Ti3VTe8", "space_group": "R-3m", "property": "plasma frequency and Fermi velocity", "method": {"name": "r²SCAN+rVV10", "program": "The DFT code and BoltzTraP2 26.3.1", "known_error": "In our tests on 28 metals, its plasma frequencies missed the measured ones by 13% in the median and were mostly too high, most of all in the magnets Fe and FeSn, at 1.7 and 2.6 times the measured."}, "notes": ["BoltzTraP2 interpolated the bands from 1326 irreducible k-points. The sums over the Fermi surface are at 300 K, without spin–orbit coupling, averaged over magnetic domains. The plasma frequency is Drude's, unscreened. All electrons are taken to have one mean free path λ, which isn't calculated. Correlations that make electrons heavier are left out.", "These are the figures of the magnetic order that is given, and can change much with that order.", "The remaining notes are on the crystal's structure and ground state.", "r²SCAN+rVV10 can give a metal moments that are too large, or that the real one lacks, and can choose the wrong order."], "caution": "The crystal's structure or ground state is in some doubt; see the notes after the results.", "values": {"plasma_frequency_eV": 1.73, "rms_fermi_velocity_1e5_m_per_s": 2.84, "resistivity_times_mean_free_path_1e-16_ohm_m2": 63.2, "lowest_plasma_frequency_eV": 0.48, "highest_plasma_frequency_eV": 2.09, "resistivity_times_mean_free_path_along_best_axis_1e-16_ohm_m2": 45.2, "resistivity_times_mean_free_path_along_worst_axis_1e-16_ohm_m2": 318, "spin_polarisation_of_current_percent": -59}, "structure": {"cell": {"a": 7.47, "c": 20.783}, "sites": [["Ti", "9d", 0.5, 0, 0.5], ["V", "3b", 0, 0, 0.5], ["Te", "6c", 0, 0, 0.2499], ["Te", "18h", 0.1658, 0.8342, 0.5824]], "relaxed_in": "r²SCAN+rVV10", "starting_structure": "a calculated one from the Alexandria database"}, "ground_state": {"method": "r²SCAN+rVV10", "program": "dft", "energy_above_hull_meV_per_atom": 37, "magnetic_order": "ferromagnetic", "kind_of_order_is_decided_in_this_method": false}, "notes_on_the_results": {"notes": ["The plasma frequency is 2.09 eV in the ab plane and 0.48 along c, with a root mean square of 1.73.", "The resistivity times λ is 45.2 × 10⁻¹⁶ Ω m² in the ab plane and 318 along c, with a harmonic mean of 63.2.", "The mean plasma frequency is 0.79 eV for the majority spin and 1.54 eV for the minority spin, which add in squares. In these sums the two spins have 0.30 and 0.10 states per eV and atom, with root-mean-square velocities of 1.49 and 5.01 × 10⁵ m/s. With one relaxation time, the current's spin polarisation is 59%, in favour of the minority spin.", "The remaining notes are on the crystal's structure and ground state.", "The crystal's relaxation began in space group C2/m with 12 atoms in the primitive cell, and ended within 0.03 Å of the higher symmetry of space group R-3m.", "The magnetic order is undecided, since the lowest states are too close to rank with confidence."]}, "run_times": {"this_property": ["r²SCAN+rVV10 single point with band energies, 8 runs (12 atoms, 288 k-points, spin-polarised): from 49 s (bands at 72 k-points) to 1.9 min (bands at 320 k-points) on 16 vCPUs (AMD EPYC), summing to 12 min.", "BoltzTraP2, band interpolation and Boltzmann transport, 4 runs (12 atoms): from 13 s (12 bands, 72 irreducible k-points) to 23 s (12 bands, 1,326 irreducible k-points) on 4 vCPUs (AMD EPYC), summing to 65 s.", "Together these used 3.3 vCPU-hours."]}}